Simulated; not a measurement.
{"property": "adsorption energy", "adsorbate": "MoCl5", "adsorbate_name": "molybdenum pentachloride", "adsorbate_formula": "Cl5Mo", "surface": "bare C54-TiSi₂(001)", "series": ["Adsorption of compounds of Mo on bare C54-TiSi₂(001), changing the ligands", "Adsorption of the compounds MCl5 on bare C54-TiSi₂(001), changing the central atom M", "Adsorption of MoCl5 on bare silicides and aluminides, changing the compound"], "definition": "The energy of the slab with one adsorbate, less those of the relaxed clean slab and the free adsorbate, so that a negative one means binding. It has no zero-point, thermal or spin–orbit term.", "method": "Plane-wave PAW DFT, with a dipole correction and Gaussian smearing of 0.2 eV, extrapolated to none. r²SCAN+rVV10 relaxed the slabs at a cutoff of 570 eV with a shifted 2×2 mesh, and their energies are single points with a Γ-centred 3×3 mesh. rev-vdW-DF2, vdW-DF2 and optB88-vdW each relaxed the lowest structure and its references again, with no search of its own (so a looser form may be lower in it) and with the slab scaled to its own lattice, at 510 eV (570 for vdW-DF2 and optB88-vdW). The free adsorbate is in a box, at Γ with 0.01 eV of smearing. The DFT code's cutoffs are the middle of a smooth edge, and its single points have its search for lower electronic states. Its runs with the adsorbate are spin-polarised, with a free moment.", "slab": "The slab was cut from the bulk crystal, with 4 atomic layers. The lowest 2 are held at the bulk's places. Its cell has 32 Ti and 64 Si, and one adsorbate on one side, which is 0.64 per nm².", "search": "The learned potential PET-MAD with D3 and another learned potential proposed poses from 208 starts and 48 further moves. DFT took a few steps in 13 trials, and went on to relax 3. The search was for the whole molecule, and didn't look for its reactions, whose products may lie much lower. Starts were put in contact, so a barrier may lie between the gas and a structure here.", "known_errors": "This sort of face wasn't checked against measurements. On others r²SCAN+rVV10 mostly bound small adsorbates too strongly, with mean errors of 23% for atoms, radicals and CO on bare metals, 31% for other molecules there and 41% on bare conducting compounds. Against the RPA on its own structures, on Cu, Ru, Mo and TiN, r²SCAN+rVV10 bound molecules more strongly by 0.42 eV on average (44%, in 38 cases), and atoms and radicals by 0.45 eV (12%, in 17). rev-vdW-DF2 did so by 21% and 13%. In 70 random cases, two searches that were at least as thorough as this one differed by over 0.05 eV in five (by up to 1.2 eV, or about 50%), and in a sixth only one of them found a minimum with the molecule whole. So a lower structure is missed in a few per cent or more. In 25 cases, 1.3 to 2 times the area moved the energy by 0.02 eV on average (1%), and 0.19 at most. On ten metallic faces two more held layers moved CO's and O's energies by 0.06 eV on average (2%), and by 0.13 at most.", "notes": ["This four-layer slab takes a slight (2×1) distortion, which is calculated and not a measured one.", "The energies here count from a higher, metastable form."], "adsorption_energy_eV": {"r²SCAN+rVV10": -7.48, "rev-vdW-DF2": -7.06, "vdW-DF2": null, "optB88-vdW": -7.06}, "why_null": {"vdW-DF2": "The slab doesn't keep its form in that functional, where atoms of the clean one moved by up to 1.0 Å."}, "agreement": "The 3 functionals agree on the sign. They span 0.42 eV, or 6% of r²SCAN+rVV10's value.", "lower_product_from_another_start": {"about": "So in r²SCAN+rVV10 the whole adsorbate is at best metastable. The barrier to this wasn't calculated and may be high, and other products may lie lower.", "binding": "It is split into Cl3Mo (bonded to the surface's Si and Ti) and 2 × Cl (bonded to the surface's Ti). Within the adsorbate 2 Mo–Cl bonds opened.", "energy_from_the_same_zero_eV": {"r²SCAN+rVV10": -8.09, "rev-vdW-DF2": -7.69, "vdW-DF2": null, "optB88-vdW": -7.78}, "why_null": {"vdW-DF2": "The slab doesn't keep its form in that functional, where atoms of the clean one moved by up to 1.0 Å."}}, "log10_of_the_desorption_rate_per_s": {"about": "Only an estimate, which takes the binding energy for the barrier. Its prefactor of 1e16 per second is assumed, and could be off by two or three powers of ten. Each 0.1 eV of error in the energy is about another, and r²SCAN+rVV10 mostly binds too strongly, so the true rate is probably higher, and may lie outside the range. A reaction may come first.", "150 °C": {"r²SCAN+rVV10": -73, "range_over_the_functionals": [-73, -68]}, "300 °C": {"r²SCAN+rVV10": -50, "range_over_the_functionals": [-50, -46]}}, "in_r²SCAN+rVV10": {"geometry": {"about": "A bond here is a distance within 0.4 Å of the sum of two covalent radii, or 0.3 Å with H.", "binding": "4 of its Cl are each bonded to 1 Ti of the surface; its Mo is bonded to 2 Si and 2 Ti of the surface.", "bonds_to_the_surface": {"adsorbate Cl (which had bonds to 1 Mo) to surface Ti": {"ang": [2.34, 2.34, 2.59, 2.59], "bond_index_ICOBI": [0.56, 0.56, 0.37, 0.37]}, "adsorbate Mo (which had bonds to 5 Cl) to surface Si": {"ang": [2.5, 2.5], "bond_index_ICOBI": [0.58, 0.58]}, "adsorbate Mo (which had bonds to 5 Cl) to surface Ti": {"ang": [3.11, 3.12], "bond_index_ICOBI": [0.28, 0.28]}}, "height_of_its_lowest_Mo_over_the_outermost_Si_and_Ti_ang": 2.1, "its_most_changed_bonds_free_and_adsorbed_ang": {"Mo–Cl": [[2.306, 2.658], [2.307, 2.657], [2.222, 2.452], [2.235, 2.452]]}, "largest_move_in_the_slab_but_for_H_ang": {"Si": 0.36}, "shortest_distance_to_its_periodic_images_ang": 7.58}, "parts_of_the_energy_eV": {"straining_the_slab": 0.54, "straining_the_adsorbate": 3.51, "joining_the_two_in_those_shapes": -11.53}, "rVV10's_term_within_the_whole_eV": -0.69, "bader_charges_e": {"net_on_the_adsorbate's_atoms": -1.87, "at_its_closest_bonds_before_and_after": {"surface Si": [-0.58, -0.38], "adsorbate Cl (which had bonds to 1 Mo)": [-0.38, -0.6], "adsorbate Mo (which had bonds to 5 Cl)": [2.08, 1.18], "surface Ti": [1.23, 1.38]}}, "dipole_of_the_free_adsorbate_debye": 0.6, "work_function_clean_and_covered_eV": [3.84, 5.18], "d_band_centre_of_the_clean_site_from_the_fermi_level_eV": {"Ti": 0.97}, "moments_muB": {"free_adsorbate": 1.0, "clean_slab": 0.0, "slab_with_the_adsorbate": 0.85, "of_which_on_the_adsorbate_by_hirshfeld": 1.04}, "vibrations": {"about": "Harmonic and unscaled. The slab is fixed but for atoms bonded to the adsorbate (unless 6.5 or more times as heavy as their partner), so some modes are partly the slab's. The zero-point change is with all of it fixed. The adsorbed list has only modes with over 12% of their kinetic energy on the adsorbate, so it may lack the Mo–Si and Mo–Ti stretching against the surface, in which mostly the slab's lighter atom moves. Modes against the surface are rough, and those under 100 cm⁻¹ aren't listed.", "free_per_cm": [442, 415, 394, 383, 321, 184, 177, 175, 147, 123], "adsorbed_per_cm": [418, 366, 365, 337, 275, 266, 256, 245, 243, 236, 222, 222, 206, 206, 194, 184, 176, 173, 167, 155, 142, 140, 131, 122, 115, 115], "change_of_zero_point_energy_on_adsorption_eV": 0.02}, "structure": {"about": "In Å, from the slab's nearest atom, with z along the outward normal.", "cell_ang": [[12.547, 0.0, 0.0], [-1.763, 12.492, 0.0], [0.0, 0.0, 27.0]], "adsorbate": ["Mo 0.45 2.32 2.03", "Cl 0.99 4.69 2.34", "Cl 3.01 1.61 2.24", "Cl -2.10 3.04 2.24", "Cl -0.07 -0.05 2.34", "Cl 0.45 2.32 4.41"], "nearest_atoms_of_the_slab": ["Ti 0.00 0.00 0.00", "Ti 0.91 4.64 0.00", "Si -0.86 2.45 -0.10", "Si 1.77 2.20 -0.10", "Ti -3.50 3.09 0.07", "Ti 4.41 1.56 0.07", "Si -1.82 5.38 -0.16", "Si 2.73 -0.74 -0.16", "Si 3.67 4.04 -0.16", "Si -2.75 0.61 -0.16", "Si 2.60 6.88 -0.13", "Si -1.69 -2.24 -0.13", "Si 0.88 -2.66 -0.06", "Si 0.03 7.30 -0.06"]}}, "as_the_other_functionals_relaxed_it": {"rev-vdW-DF2": {"lattice_longer_by_percent": 0.6, "bond_from_its_Cl_to_Ti_ang": 2.34}, "optB88-vdW": {"lattice_longer_by_percent": 1.0, "binding": "4 of its Cl are each bonded to 1 Ti of the surface; its Mo is bonded to 2 Si and 2 Ti of the surface. Within the slab 1 Si–Si bond formed.", "bond_from_its_Cl_to_Ti_ang": 2.35}}, "orbital_levels_from_the_vacuum_eV": {"about": "An empty level within 1.2 eV of the vacuum is left out.", "r²SCAN+rVV10": {"free_adsorbate": {"highest_filled": -6.44, "lowest_empty": -5.95}}}, "runs_below": "They are those on the slab with its adsorbate, and any that ran out of memory. The references' had like inputs, and are left out with their warnings. The first steps were stopped after six on purpose, which the DFT code can call a failure.", "run_times": ["relaxations with a learned potential, and not DFT (102 atoms): 31 s on one shared H100.", "search for poses with the learned potential PET-MAD-S 1.6.0 and D3 (102 atoms): 1,073 s on 16 vCPUs (AMD EPYC).", "r²SCAN+rVV10 first steps from several poses in the DFT code, 4 runs (102 atoms): 1,212 to 3,122 s each on 16 vCPUs (Intel Xeon).", "r²SCAN+rVV10 relaxation, 3 runs (102 atoms): 163 to 1,702 s each on 16 vCPUs (AMD EPYC, Intel Xeon).", "r²SCAN+rVV10 forces at displaced structures, for vibrations, in the DFT code (102 atoms): 10,579 s on 16 vCPUs (AMD EPYC).", "r²SCAN+rVV10 single point, 2 runs (102 atoms): 1,116 to 1,159 s each on 32 vCPUs (Intel Xeon).", "rev-vdW-DF2 relaxation, 2 runs (102 atoms): 156 to 318 s each on 16 vCPUs (AMD EPYC).", "rev-vdW-DF2 single point (102 atoms): 344 s on 32 vCPUs (AMD EPYC).", "vdW-DF2 relaxation, 2 runs (102 atoms): 713 to 2,863 s each on 16 vCPUs (Intel Xeon).", "vdW-DF2 single point, 2 runs (102 atoms): 183 to 295 s each on 32 vCPUs (AMD EPYC).", "optB88-vdW relaxation, 2 runs (102 atoms): 180 to 395 s each on 16 vCPUs (AMD EPYC).", "optB88-vdW single point (102 atoms): 407 s on 32 vCPUs (AMD EPYC).", "rev-vdW-DF2 single point (102 atoms): 78 s on 16 vCPUs (AMD EPYC).", "optB88-vdW single point (102 atoms): 302 s on 16 vCPUs (Intel Xeon)."]}